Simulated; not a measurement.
{"formula": "V2RhIr", "space_group": "Cmmm", "property": "orbital make-up of the electronic states", "method": {"name": "r²SCAN, with Löwdin's projections of the states", "program": "our DFT code", "known_error": "In our tests on 61 crystals, our DFT code and VASP agreed within 0.05 eV on a centre and 1 point on a share nine times in ten, but another choice of orbitals often changes a share by 10 to 60% of itself, and typically moves a centre by 0.1 eV, or by 0.3 for an early metal's d and 0.7 for a metal's p."}, "notes": ["Our DFT code projects the states on free atoms' orbitals, made orthogonal by Löwdin's method, and our own script averages over energy, so counts and shares are approximate.", "A shell's centre is the mean energy of the middle 80% of its filled states, over all its element's atoms, and its marks are the means around their 10% and 90% points. Its count includes its share of the bonds, so a formally empty shell has one too.", "Energies are from the Fermi level, and states are counted down to −12 eV, or −17 for V 3d. A shell may have gaps between its marks, so its centre is a mean and needn't be a level. Weight in a distant band can pull a mark far out, and the centre too.", "Densities of states are of both spins, and are converged to about 5%, except beside narrow peaks and in dips. Those at the Fermi level are averaged over about 0.1 eV, so beside a steep edge they take in its tail.", "The rest of the states lies in shells that aren't named, such as most elements' outer s, or in no orbital, as between the atoms. Most metals' empty p shells aren't projected on, so their neighbours' counts and shares take in part of that weight.", "These states are calculated without spin–orbit coupling, which would split Ir 5d.", "The remaining notes are on the crystal's structure and ground state.", "r²SCAN can give a metal moments that are too large, or that the real one lacks, and can choose the wrong order."], "caution": "The crystal's structure or ground state is in some doubt; see the notes after the results.", "values": {"filled_shells": {"V 3d": {"electrons_per_atom": 3.8, "centre_eV": -2.16, "lower_mark_eV": -5.0, "upper_mark_eV": -0.3}, "Rh 4d": {"electrons_per_atom": 8.2, "centre_eV": -3.25, "lower_mark_eV": -5.1, "upper_mark_eV": -1.2}, "Ir 5d": {"electrons_per_atom": 7.9, "centre_eV": -3.62, "lower_mark_eV": -5.4, "upper_mark_eV": -1.3}}, "states_at_the_fermi_level_per_eV_per_atom": 0.86, "mean_states_per_eV_per_atom_in_ranges_from_the_fermi_level": {"−1.5 to 0 eV": 1.01, "−0.3 to 0 eV": 0.86, "0 to 0.3 eV": 0.95, "0 to 1.5 eV": 1.2}, "shares_at_the_fermi_level_percent": {"V 3d": 70, "Rh 4d": 10, "Ir 5d": 10, "the rest": 10}, "states_at_the_fermi_level_per_eV_per_atom_of_its_element": {"V 3d": 1.19, "Rh 4d": 0.36, "Ir 5d": 0.34}}, "structure": {"cell": {"a": 5.486, "b": 7.226, "c": 2.746}, "sites": [["V", "4e", 0.25, 0.25, 0], ["Rh", "2c", 0.5, 0, 0.5], ["Ir", "2d", 0, 0, 0.5]], "relaxed_in": "r²SCAN", "starting_structure": "a calculated one from the Alexandria database"}, "ground_state": {"method": "r²SCAN", "program": "our DFT code", "energy_above_hull_meV_per_atom": 39, "magnetic_order": "antiferromagnetic"}, "notes_on_the_results": {"notes": ["Within 1.5 eV of the Fermi level the density of states, per eV and atom and averaged over about 0.1 eV, is highest (1.76) at +1.25 eV. Within 1.5 eV of the Fermi level it is lowest (0.81) at +0.55 eV.", "The remaining notes are on the crystal's structure and ground state.", "In its magnetic order, a distortion shifts atoms by up to 0.01 Å, which is averaged out in the structure that is given."]}, "run_times": {"this_property": ["Our DFT code, r²SCAN single point with density of states (16 atoms, 208 k-points, 1,536-point k-mesh for the density of states, spin-polarised): 3.5 min on 16 vCPUs (Intel Xeon)."]}}